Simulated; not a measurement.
{"formula": "C28H24O4S4", "space_group": "P-1", "property": "spin–orbit splittings at the band edges", "method": {"name": "r²SCAN with spin–orbit coupling", "program": "dft", "known_error": "In our tests on 11 semiconductors with no atom heavier than tellurium, r²SCAN's split-off energies were typically 5% under the measured ones (in Carrier and Wei, arXiv:cond-mat/0403409), while its gaps are usually too narrow, and its spin splittings have had only one test against measurement (Sakano et al., arXiv:1205.3005)."}, "notes": ["The bands, and so the gap, were made self-consistent with spin–orbit coupling, with no atom moved.", "The crystal has an inversion, which with time reversal keeps every level twofold, so no band's spins are split.", "Coordinates of k are in the reciprocal axes of the conventional cell.", "The remaining notes are on the crystal's structure and ground state.", "In a crystal of molecules, the gap in r²SCAN+rVV10 was typically 35 to 45% narrower than by G₀W₀ in our tests."], "structure": {"cell": {"a": 8.851, "b": 8.815, "c": 9.764, "alpha": 65.81, "beta": 74.03, "gamma": 63.38}, "sites": [["C", "2i", 0.0247, 0.2083, 0.2498], ["C", "2i", 0.0455, 0.2735, 0.0932], ["C", "2i", 0.0654, 0.7165, 0.991], ["C", "2i", 0.1104, 0.8448, 0.675], ["C", "2i", 0.1583, 0.5893, 0.4165], ["C", "2i", 0.1749, 0.5473, 0.2885], ["C", "2i", 0.2049, 0.7652, 0.9154], ["C", "2i", 0.2258, 0.8297, 0.7573], ["C", "2i", 0.2817, 0.887, 0.0505], ["C", "2i", 0.281, 0.4883, 0.5165], ["C", "2i", 0.3191, 0.4033, 0.2581], ["C", "2i", 0.4215, 0.8322, 0.1414], ["C", "2i", 0.4201, 0.3421, 0.4898], ["C", "2i", 0.4393, 0.2985, 0.3625], ["H", "2i", 0.0467, 0.7023, 0.4367], ["H", "2i", 0.1133, 0.2015, 0.3121], ["H", "2i", 0.1489, 0.3185, 0.0346], ["H", "2i", 0.1307, 0.8949, 0.5527], ["H", "2i", 0.1584, 0.9061, 0.1196], ["H", "2i", 0.2709, 1.0102, 0.9537], ["H", "2i", 0.2666, 0.5223, 0.6153], ["H", "2i", 0.393, 0.9361, 0.1887], ["H", "2i", 0.4328, 0.7056, 0.2336], ["H", "2i", 0.4557, 0.2996, 0.1072], ["H", "2i", 0.4563, 0.1848, 0.9288], ["H", "2i", 0.4851, 0.7417, 0.4318], ["O", "2i", 0.3247, 0.7431, 0.9931], ["O", "2i", 0.3352, 0.3689, 0.1319], ["S", "2i", -0.0021, 0.6639, 0.186], ["S", "2i", 0.3949, 0.9035, 0.6588]], "relaxed_in": "r²SCAN+rVV10", "starting_structure": "a measured one from the Crystallography Open Database"}, "values": {"r²SCAN_gap_without_the_coupling_eV": 3.18, "r²SCAN_gap_with_the_coupling_eV": 3.18, "valence_top_at": "zone-boundary point k = (0, 0.5, 0.5)", "conduction_bottom_at": "near k = (0.08, 0.25, 0.42)", "valence_spin_splitting_meV": 0, "valence_spin_splitting_coefficient_α_eV_Å": 0, "conduction_spin_splitting_meV": 0, "conduction_spin_splitting_coefficient_α_eV_Å": 0}, "ground_state": {"method": "r²SCAN+rVV10", "program": "dft", "energy_above_hull_meV_per_atom": 205, "magnetic_order": "none"}, "notes_on_the_results": {"notes": ["Without the coupling, neither edge is a threefold level that lies clear of the other bands, so no split-off energy is given.", "The remaining notes are on the crystal's structure and ground state.", "Its volume ends 7% smaller than in the measured structure from which it began. The calculation leaves out thermal and zero-point expansion."]}, "run_times": {"this_property": ["r²SCAN single point, 2 runs (60 atoms): 5 s (18 k-points) and 14 s (80 k-points) on 16 vCPUs (AMD EPYC).", "r²SCAN single point with band energies, 2 runs (60 atoms, 18 k-points): 7 s (bands at 24 k-points) and 18 s (bands at 97 k-points) on 16 vCPUs (AMD EPYC).", "r²SCAN+SOC single point with band energies (60 atoms, 18 k-points, with a search for the band edges over many further k-points): 38 s on 16 vCPUs (Intel Xeon).", "Together these used 22 vCPU-minutes."]}}